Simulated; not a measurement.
{"formula": "BaNi2P4", "space_group": "I4/mmm", "property": "optical response and colour of a metal", "method": {"name": "r²SCAN", "program": "dft", "known_error": "In our tests on 21 metals, its reflectance near 633 nm missed the measured one by 4 percentage points in the median, but by 19 to 28 in copper, TiN and AuAl₂, and in an earlier test by 38 in VN."}, "notes": ["The spectrum is that of independent particles, without local fields or spin–orbit coupling. The free electrons' damping isn't calculated, but taken as 0.1 eV. The transitions between bands are smeared by 0.1 eV, and their lifetimes, which would smooth peaks and dips, are left out.", "A reflectance is a flat surface's at normal incidence, and the colour is that of its mirror reflection in daylight. They and ε are means over polarisations. The film is free-standing and has that mean ε, and the sunlight is AM1.5G. The sphere is far smaller than the wavelength, and a value for a range is a mean over photon energy.", "The lowest plasmon is taken as the first energy at which ε₁ rises through zero with an ε₂ under 2, or under 5 if that zero is sharp. The strongest peak of energy loss can lie far higher. Over 8 eV ε₁ often grazes zero, so the plasmon can be many eV wide, and another zero could have counted. Its energy hasn't been tested against measurement."], "structure": {"cell": {"a": 6.538, "c": 5.744}, "sites": [["Ba", "2a", 0, 0, 0], ["Ni", "4d", 0, 0.5, 0.25], ["P", "8j", 0.257, 0.5, 0]], "relaxed_in": "r²SCAN", "starting_structure": "a calculated one from the Materials Project"}, "values": {"unscreened_plasma_energy_of_free_electrons_eV": 3.65, "least_unscreened_plasma_energy_over_polarisations_eV": 3.44, "polarisation_of_plasmon_and_onset": "none, as they are those of the mean ε", "lowest_plasmon_eV": 14.55, "interband_onset_eV": null, "reflectance_percent": {"450 nm": 37, "550 nm": 41, "633 nm": 41, "650 nm": 41}, "permittivity_at_633_nm": {"ε1": 4.9, "ε2": 13}, "interband_ε2": {"0.5 eV": 24, "0.75 eV": 14, "1 eV": 8.9, "1.25 eV": 6.6, "1.5 eV": 15, "2 eV": 12, "3 eV": 10, "5 eV": 6.3}, "colour_CIELAB": {"L*": 70, "a*": 0, "b*": 3, "C*": 3}, "sunlight_absorbed_by_an_opaque_piece_percent": 55, "daylight_through_a_10_nm_film_percent": 36, "width_of_hyperbolic_range_eV": 0.0, "absorption_of_a_small_sphere_in_water_um2_per_um3": {"400 to 700 nm": 16, "700 to 1350 nm": 8.6}, "mean_interband_ε2_from_800_to_2500_nm": 12}, "ground_state": {"method": "r²SCAN", "program": "dft", "energy_above_hull_meV_per_atom": 0, "magnetic_order": "none"}, "notes_on_the_results": {"notes": ["The free electrons' plasma energy is 3.65 eV (3.8 across c and 3.4 along c). The mean ε₁ first rises through zero at 1.13 eV, but with an ε₂ of 7.2 that is too damped to count as a plasmon. The lowest zero that is sharp, or has little loss, is the plasmon at 14.55 eV.", "Up to 8 eV, the mean ε₂ of the transitions between bands has local peaks of 16 at 1.6 eV, 13 at 3.9 eV and 8.5 at 7.4 eV. It is already over 1 at 0.3 eV, the lowest energy that is looked at, so no onset is given. A clear window, in which it stays under 1 just above the plasmon, is looked for only where the plasmon lies under 5 eV.", "At 633 nm, by axis, ε is 6.8 + 11i across c and 1.1 + 16i along c. Depending on the polarisation, it reflects 38% across c and 48% along c, a contrast of 10 points.", "Between 0.5 and 5 eV, a small sphere of it in water absorbs with its most prominent peak at 1.18 eV, where its cross-section for each volume is 13 μm² per μm³ and ε is −2.4 + 6.7i for the polarisation that absorbs most. By 5 eV that cross-section has risen further, to 63. The sphere's plasmon needs ε₁ near −3.5 and a small ε₂.", "From 4.06 eV to 4.99 eV, ε₁ is negative for one polarisation and positive for another, and that is the widest of several such stretches. But to count as hyperbolic it has to be larger in size than ε₂ in both, and no such range is 0.05 eV wide. Within that stretch it comes nearest at 4.44 eV, where ε is −0.78 + 9.3i across c and 0.84 + 7.8i along c."]}, "run_times": {"this_property": ["r²SCAN single point with independent-particle optics (7 atoms, 8×8×8 k-mesh, 52 empty bands): 5.0 min on 4 vCPUs (Intel Xeon)."]}}